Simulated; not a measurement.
{"formula": "LiSbBr4", "space_group": "P2/m", "property": "refractive index and optical absorption", "method": {"name": "r²SCAN+rVV10 by independent particles, moved to HSE06's gap, without excitons, local fields, phonons or spin–orbit coupling", "program": "dft", "known_error": "In our tests on 54 crystals with direct gaps over 1.2 eV, it missed the refractive index measured below the gap by 3% on average, while Abbe numbers were about a quarter too high, and absorption near the edge was often only half the measured."}, "notes": ["Local fields would lower the index and the absorption most for light polarised perpendicular to its layers. In our tests on four layered semiconductors, that index less the one within the layers was 0.2 to 0.6 too high, so a large birefringence may be half the real one, and a small one many times too small or of the wrong sign. If p, d or f levels of Sb form a band edge, spin–orbit coupling mixes them, which can shrink the spread between polarisations.", "The onsets share the error of HSE06's gap. In our tests on 31 oxides and halides of Zn, Cd, Ga, In, Ge, Sn or Sb, HSE06's gap was nearly always narrower than the measured one, by 0.55 eV on average.", "Coordinates of k are in the reciprocal axes of the conventional cell.", "The remaining notes are on the crystal's structure and ground state.", "The gap of a halide in r²SCAN+rVV10 is typically 25 to 35% too narrow, by our tests."], "caution": "Some of these results are doubtful; see the notes after them.", "values": {"refractive_index_at_long_wavelengths": 2.29, "electronic_permittivity": 5.26, "refractive_index_at_589_nm": 2.47, "refractive_index_at_589_nm_by_polarisation": {"at 32° from c": 2.41, "along b": 2.49, "at 13° from a": 2.51}, "birefringence_at_long_wavelengths": 0.087, "birefringence_at_589_nm": 0.095, "abbe_number": null, "onset_of_direct_absorption_at_1_per_μm_eV": 2.78, "onset_above_band_gap_eV": 0.36, "onset_of_direct_absorption_at_10_per_μm_eV": 3.32, "direct_absorption_at_589_nm_per_μm": 0, "efficiency_of_an_ideal_solar_cell_0.5_μm_thick_by_direct_absorption_percent": 6.4}, "structure": {"cell": {"a": 6.872, "b": 3.995, "c": 6.686, "beta": 109.08}, "sites": [["Li", "1a", 0, 0, 0], ["Sb", "1e", 0.5, 0.5, 0], ["Br", "2m", 0.2475, 0, 0.7384], ["Br", "2n", 0.2364, 0.5, 0.2372]], "relaxed_in": "r²SCAN+rVV10", "starting_structure": "a calculated one from the Alexandria database"}, "ground_state": {"method": "r²SCAN+rVV10", "program": "dft", "energy_above_hull_meV_per_atom": 27, "magnetic_order": "none"}, "notes_on_the_results": {"notes": ["Every transition is moved up by 0.45 eV, which makes the least direct gap 2.74 eV, as in HSE06. The band gap in HSE06 is 2.42 eV, and without phonons nothing is absorbed between the two.", "The transition across r²SCAN+rVV10's least direct gap, at the zone-boundary point k = (0.5, 0, 0), is allowed: its Kane energy 2|p|²/m is 1.09 eV, as a mean over polarisations.", "Some polarisation reaches 1 per μm at 2.74 eV, and at 3.25 eV all of them do, a spread of 0.51 eV. The first polarisation lies nearly perpendicular to the bc plane and the last along b, 90° apart.", "Up to 10 eV, the mean ε₂, smoothed by 0.1 eV, has peaks of 5.3 at 3.7 eV, 9.8 at 4.6 eV and 8.1 at 5.2 eV.", "The mean index rises by 0.1839 from 656 to 486 nm, for an Abbe number of 8.0, which doesn't count, since the crystal absorbs at or near those wavelengths.", "Sunlight (AM1.5G) offers 7.3 mA/cm² above the band gap of 2.42 eV, of which a film 500 nm thick on a mirror, with no reflection at its front, absorbs 3.3 by direct transitions. With only the radiative loss of a perfect absorber with that gap, a film's efficiency would be 6.4%. With so indirect a gap a real film also absorbs with a phonon's help, as silicon does, and could be far more efficient.", "Spin–orbit coupling, which is left out, narrows the least direct gap by 0.13 eV, and may move the onsets by as much."]}, "run_times": {"this_property": ["HSE06 single point with band energies (6 atoms, 54 k-points, bands at 9 k-points): 13 s on 16 vCPUs (AMD EPYC).", "r²SCAN+rVV10 single point with independent-particle optics (6 atoms, 96 k-points, 24-point k-mesh for the optics, 55 bands, k·p interpolation between the k-points): 29 s on 4 vCPUs (Intel Xeon).", "r²SCAN+rVV10 single point with independent-particle optics (6 atoms, 96 k-points, 1 k-point for the optics, 12 empty bands): 16 s on 4 vCPUs (Intel Xeon).", "Together these used 6.5 vCPU-minutes."]}}